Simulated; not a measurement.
{"formula": "Rb4BiPu3O12", "space_group": "I4/mmm", "property": "refractive index and optical absorption", "method": {"name": "r²SCAN by independent particles, moved to HSE06's gap, without excitons, local fields, phonons or spin–orbit coupling", "program": "dft", "known_error": "In our test on PbTe, whose gap spin–orbit coupling nearly closes, this method falsely made it a solar cell of 28% efficiency."}, "notes": ["Spin–orbit coupling, which is left out, splits a partly filled f shell, and may change the gap and this spectrum markedly.", "The onsets share the error of HSE06's gap. We have no test on such magnets, and in our tests on four magnetic dioxides of actinides HSE06 missed the measured gap by 0.3 eV on average.", "Coordinates of k are in the reciprocal axes of the conventional cell.", "The remaining notes are on the crystal's structure and ground state.", "A partly filled 5f shell has several states in r²SCAN, and a calculation can end in one that is up to 0.1 eV per atom above the lowest, with another gap and another ranking of the magnetic orders. An order of the 5f electrons can distort a crystal far more here than it really does: in our tests it strained a cubic one by 3.5%.", "r²SCAN puts the filled 5f levels of plutonium too high and the empty ones too low, so the real gap may be much wider than r²SCAN's, as it was by 1.5 to 2 eV in our tests of three dioxides.", "With spin–orbit coupling a gap in r²SCAN is usually too narrow, so it needn't be nearer the real one than the gap without.", "r²SCAN can choose the wrong magnetic order, or give one to a crystal that really has none."], "caution": "Some of these results are doubtful; see the notes after them.", "structure": {"cell": {"a": 8.669, "c": 8.653}, "sites": [["Rb", "8f", 0.25, 0.25, 0.25], ["Bi", "2a", 0, 0, 0], ["Pu", "2b", 0, 0, 0.5], ["Pu", "4c", 0, 0.5, 0], ["O", "4d", 0, 0.5, 0.25], ["O", "4e", 0, 0, 0.2658], ["O", "8i", 0.271, 0, 0], ["O", "8j", 0.2684, 0.5, 0]], "relaxed_in": "r²SCAN", "starting_structure": "a calculated one from the Alexandria database"}, "values": {"refractive_index_at_long_wavelengths": 2.37, "electronic_permittivity": 5.62, "refractive_index_at_589_nm": 2.86, "refractive_index_at_589_nm_by_polarisation": {"across c": 2.88, "along c": 2.83}, "birefringence_at_long_wavelengths": 0.117, "birefringence_at_589_nm": 0.048, "abbe_number": null, "onset_of_direct_absorption_at_1_per_μm_eV": 2.07, "onset_above_band_gap_eV": 0.08, "onset_of_direct_absorption_at_10_per_μm_eV": 2.52, "direct_absorption_at_589_nm_per_μm": 3.4, "efficiency_of_an_ideal_solar_cell_0.5_μm_thick_by_direct_absorption_percent": 20.6}, "ground_state": {"method": "r²SCAN", "program": "dft", "energy_above_hull_meV_per_atom": 25, "magnetic_order": "ferrimagnetic"}, "notes_on_the_results": {"notes": ["Spin–orbit coupling takes much of r²SCAN's gap, so this spectrum, which lacks it, may be far from the real one.", "Every transition is moved up by 1.32 eV, which makes the least direct gap 1.98 eV, as in HSE06. That is also its band gap. The calculated cell is nearly 4 copies of a smaller one, whose bands it folds together, so the least direct gap here may be an indirect gap of that smaller cell.", "The transition across r²SCAN's least direct gap, at the zone-boundary point k = (1, 0, 0) in this cell's folded zone, is forbidden or nearly so: its Kane energy 2|p|²/m is under 0.01 eV. The first transition at that point whose mean Kane energy is 1 eV or more lies 1.38 eV higher.", "The polarisations' onsets lie close together: their spread, from where one reaches 1 per μm to where all do, is 0.03 eV.", "Up to 9 eV, the mean ε₂, smoothed by 0.1 eV, has peaks of 3.1 at 2.7 eV, 5.8 at 3.8 eV, 4.3 at 4.7 eV and 5.7 at 6.4 eV.", "Light of 589 nm lies above the direct gap, so the index there is the real part of a complex one, which we haven't tested and which can change fast with the wavelength. The mean index rises by 0.2414 from 656 to 486 nm, for an Abbe number of 7.7, which doesn't count, since the crystal absorbs at or near those wavelengths.", "Sunlight (AM1.5G) offers 15.0 mA/cm² above the band gap of 1.98 eV, of which a film 500 nm thick on a mirror, with no reflection at its front, absorbs 13.3. With only the radiative loss of a perfect absorber with that gap, a film's efficiency would be 20.6%. That is as uncertain as the absorption near the edge.", "The shift exceeds the gap that it corrects, so the strength of the absorption near the edge is uncertain. Where that absorption is strong, the index is uncertain too, even at long wavelengths. In a magnet one shift for all transitions is crude, and those within an ion's own shell, which colour many such crystals, are missing. With Bi and Pu, spin–orbit coupling could lower the edge by anything from almost nothing to about 1.2 eV, and no value from this spectrum is corrected for that. If p, d or f levels of Bi and Pu form a band edge, spin–orbit coupling mixes them, which can brighten a weak or forbidden transition, though not one that parity forbids. r²SCAN misplaces the f levels of Pu, so the transitions from or to them are unreliable.", "The remaining notes are on the crystal's structure and ground state.", "The crystal's relaxation began in space group Im-3m with 20 atoms in the primitive cell, and didn't keep that symmetry.", "The ground state's moments on plutonium are the spins alone, without the orbital moments that spin–orbit coupling brings. The real moments on plutonium, and their order, may be quite different, or they may vanish."]}, "run_times": {"this_property": ["HSE06 single point with band energies, 2 runs (20 atoms, 3×3×3 k-mesh, bands at 4 k-points, spin-polarised): 4.5 to 5.4 min each on 16 vCPUs (Intel Xeon).", "PBEsol+U single point, 2 runs (20 atoms, 2×2×2 k-mesh, spin-polarised): 13 to 24 s each on 4 vCPUs (Intel Xeon).", "PBEsol+U search for the lowest filling of the orbitals (20 atoms, 2×2×2 k-mesh, spin-polarised, light settings): 7.5 min on 4 vCPUs (Intel Xeon).", "r²SCAN single point with independent-particle optics (20 atoms, 108 k-points, 103 empty bands, k·p interpolation between the k-points, spin-polarised): 25 min on 4 vCPUs (Intel Xeon).", "r²SCAN single point with independent-particle optics (20 atoms, 108 k-points, 1 k-point for the optics, 63 empty bands, spin-polarised): 40 s on 16 vCPUs (Intel Xeon).", "Together these used 5.0 vCPU-hours."]}}